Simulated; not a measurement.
{"formula": "YSc2Mg5", "space_group": "I4/mmm", "property": "plasma frequency and Fermi velocity", "method": {"name": "r²SCAN", "program": "The DFT code and BoltzTraP2 26.3.1", "known_error": "In our tests on 28 metals, its plasma frequencies missed the measured ones by 13% in the median and were mostly too high, most of all in the magnets Fe and FeSn, at 1.7 and 2.6 times the measured."}, "notes": ["BoltzTraP2 interpolated the bands from 264 irreducible k-points. The sums over the Fermi surface are at 300 K, without spin–orbit coupling. The plasma frequency is Drude's, unscreened. All electrons are taken to have one mean free path λ, which isn't calculated. Correlations that make electrons heavier are left out.", "These are the figures of the magnetic order that is given, and can change much with that order."], "caution": "The crystal's structure or ground state is in some doubt; see the notes after the results.", "structure": {"cell": {"a": 5.138, "c": 14.533}, "sites": [["Y", "2a", 0, 0, 0], ["Sc", "4e", 0, 0, 0.2555], ["Mg", "2b", 0, 0, 0.5], ["Mg", "8g", 0, 0.5, 0.1294]], "relaxed_in": "r²SCAN", "starting_structure": "a calculated one from the Alexandria database"}, "values": {"plasma_frequency_eV": 3.28, "rms_fermi_velocity_1e5_m_per_s": 4.34, "resistivity_times_mean_free_path_1e-16_ohm_m2": 21.3, "lowest_plasma_frequency_eV": 3.03, "highest_plasma_frequency_eV": 3.72, "resistivity_times_mean_free_path_along_best_axis_1e-16_ohm_m2": 17.4, "resistivity_times_mean_free_path_along_worst_axis_1e-16_ohm_m2": 24.0, "spin_polarisation_of_current_percent": 9}, "ground_state": {"method": "r²SCAN", "program": "dft", "energy_above_hull_meV_per_atom": 6, "magnetic_order": "ferromagnetic"}, "notes_on_the_results": {"notes": ["The plasma frequency is 3.03 eV in the ab plane and 3.72 along c, with a root mean square of 3.28.", "The resistivity times λ is 24.0 × 10⁻¹⁶ Ω m² in the ab plane and 17.4 along c, with a harmonic mean of 21.3.", "The mean plasma frequency is 2.42 eV for the majority spin and 2.22 eV for the minority spin, which add in squares. In these sums the two spins have 0.35 and 0.18 states per eV and atom, with root-mean-square velocities of 3.92 and 5.06 × 10⁵ m/s. With one relaxation time, the current's spin polarisation is 9%, in favour of the majority spin.", "The remaining notes are on the crystal's structure and ground state.", "DFT often gives a metal weak moments that the real one lacks, so this one's may not be real."]}, "run_times": {"this_property": ["r²SCAN single point with band energies, 5 runs (8 atoms, 512 k-points, spin-polarised): from 13 s (bands at 46 k-points) to 25 s (bands at 320 k-points) on 16 vCPUs (AMD EPYC), summing to 96 s.", "BoltzTraP2, band interpolation and Boltzmann transport, 3 runs (8 atoms): from 5 s (11 bands, 46 irreducible k-points) to 7 s (12 bands, 264 irreducible k-points) on 4 vCPUs (AMD EPYC), summing to 18 s.", "Together these used 27 vCPU-minutes."]}}